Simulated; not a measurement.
{"formula": "MnFe2Pd6", "space_group": "C2/m", "property": "relaxed structure and formation energy", "method": {"name": "r²SCAN", "program": "dft", "known_error": "On magnetic metals in our tests, it missed measured formation enthalpies by 0.08 eV per atom and volumes by 2% on average. Its competing phases and elements may have used any of our builds. Put on one zero, their energies agreed within 0.13 meV per atom in nine of ten, but about one magnetic run in fifty ended in another state."}, "notes": ["A learned potential took the relaxation's first steps, and DFT finished it. No distortion of lower symmetry was looked for, except any that an order of spins or orbitals brings, so the crystal may be unstable against one.", "The hull is built from a list of measured and predicted phases of these elements, in the same method. Most of those were relaxed by a learned potential and then loosely by DFT, which in a few left the potential's cell as it was.", "In our tests the cohesive energies of 22 transition metals missed by 0.4 eV per atom on average, and a compound carries its elements' errors in proportion.", "The states at the Fermi level are averaged over about 0.1 eV.", "A label such as Pd1 counts that element's sites, in the structure's order.", "Our list of phases has no other structure of this formula, so none was compared.", "r²SCAN puts the magnetic metals Cr, Fe and Co too low in energy beside many of their compounds, so one that has been made can seem unstable, most of all where that element is among its competing phases. In our tests, the formation energies of CoSb, Co₂P, Zr₂Co, HfCo₂, FeGe, FeSi and Cr₃Si lay about 0.1 to 0.2 eV per atom above measured ones, but those of Pt's alloys with Cr or Fe (CrPt₃, FePt, FePt₃ and Fe₃Pt) lay about as far below.", "r²SCAN can give a metal moments that are too large, or that the real one lacks, and can choose the wrong order."], "caution": "Some of these results are doubtful; see the notes after them.", "structure": {"cell": {"a": 8.455, "b": 3.935, "c": 8.092, "beta": 104.18}, "sites": [["Mn", "2a", 0, 0, 0], ["Fe", "4i", 0.3143, 0, 0.7611], ["Pd", "4i", 0.0071, 0, 0.3199], ["Pd", "4i", 0.3354, 0, 0.4421], ["Pd", "4i", 0.3393, 0, 0.1021]], "relaxed_in": "r²SCAN", "before_relaxation": {"source": "a calculated one from the Alexandria database", "space_group": "C2/m", "cell": {"a": 8.535, "b": 3.954, "c": 8.155, "beta": 105.08}, "sites": [["Mn", "2a", 0, 0, 0], ["Fe", "4i", 0.3158, 0, 0.7632], ["Pd", "4i", 0.0058, 0, 0.3203], ["Pd", "4i", 0.3342, 0, 0.4415], ["Pd", "4i", 0.3398, 0, 0.1019]]}}, "values": {"formation_energy_eV_per_atom": -0.213, "energy_above_hull_meV_per_atom": 46, "cohesive_energy_eV_per_atom": 4.34, "band_gap_eV": 0.0, "states_at_fermi_level_per_eV_per_atom": 0.57, "unenhanced_sommerfeld_coefficient_mJ_per_K2_per_mol_of_atoms": 1.35, "density_g_per_cm3": 10.24, "volume_Å3_per_atom": 14.5, "magnetic_order": "ferromagnetic", "kind_of_order_is_decided_in_this_method": false, "net_moment_μB_per_formula_unit": 12.62, "dimensions_of_bonding": 3, "is_polar": false, "nearest_neighbours_Å": {"Mn–Pd": 2.58, "Fe–Pd": 2.63}, "neighbours": {"Mn": "8 Pd (2 at 2.58, 4 at 2.64 and 2 at 2.78 Å) and 4 Fe at 2.93 Å [cuboctahedron]", "Fe": "10 Pd at 2.63 to 2.87 Å and 2 Mn at 2.93 Å [cuboctahedron]", "Pd1": "1 Mn at 2.58 Å, 3 Fe (1 at 2.63 and 2 at 2.66 Å) and 8 Pd at 2.71 to 2.95 Å [cuboctahedron]", "Pd2": "3 Fe (1 at 2.63 and 2 at 2.68 Å) and 9 Pd at 2.71 to 2.85 Å [cuboctahedron]", "Pd3": "3 Mn (2 at 2.64 and 1 at 2.78 Å), 4 Fe (1 at 2.72, 2 at 2.74 and 1 at 2.87 Å) and 5 Pd (1 at 2.76, 2 at 2.77 and 2 at 2.79 Å) [cuboctahedron]"}, "shortest_distances_of_other_pairs_Å": {"Mn–Mn": 3.93, "Fe–Fe": 3.93}, "lowest_mixture_of_other_formulas": [{"formula": "FePd2", "space_group": "I4/mmm", "share_of_atoms": 0.667, "formation_energy_eV_per_atom": -0.161, "structure_is_from": "Alexandria"}, {"formula": "MnPd2", "space_group": "Pnma", "share_of_atoms": 0.333, "formation_energy_eV_per_atom": -0.454, "structure_is_from": "the Materials Project"}], "energy_above_that_mixture_meV_per_atom": 46}, "notes_on_the_results": {"notes": ["The formation energy is relative to antiferromagnetic δ-Mn (lower in r²SCAN than its usual form), ferromagnetic bcc Fe and fcc Pd (ferromagnetic in r²SCAN, unlike the real metal; the moments lower that metal by about 10 meV per Pd atom).", "The magnetic order is undecided, since the lowest states are too close to rank with confidence."]}, "run_times": {"relaxation_and_ground_state": ["The learned potential PET-OMat, first guess at the structure, which DFT may not use (9 atoms): 11 s on 4 vCPUs (AMD EPYC).", "r²SCAN single point (9 atoms, 72 k-points, spin-polarised): 16 s on 4 vCPUs (AMD EPYC).", "r²SCAN single point, 16 runs (spin-polarised): from 12 s to 38 s (both of those: 18 atoms, 192 k-points, light settings) on 16 vCPUs (AMD EPYC), summing to 5.7 min.", "r²SCAN relaxation, 2 runs (9 atoms, 300 k-points, spin-polarised): 17 s (4 steps) and 28 s (5 steps) on 16 vCPUs (AMD EPYC).", "r²SCAN single point with band energies, 2 runs (9 atoms, 675 k-points, spin-polarised): 29 s (bands at 226 k-points) and 30 s (bands at 225 k-points) on 16 vCPUs (AMD EPYC).", "Together these used 2.0 vCPU-hours."]}}